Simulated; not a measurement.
{"formula": "Ni2Ta9S6", "space_group": "P-62m", "property": "plasma frequency and Fermi velocity", "method": {"name": "r²SCAN", "program": "The DFT code and BoltzTraP2 26.3.1", "known_error": "In our tests on 28 metals, its plasma frequencies missed the measured ones by 13% in the median and were mostly too high, most of all in the magnets Fe and FeSn, at 1.7 and 2.6 times the measured."}, "notes": ["BoltzTraP2 interpolated the bands from 420 irreducible k-points. The sums over the Fermi surface are at 300 K, without spin–orbit coupling. The plasma frequency is Drude's, unscreened. All electrons are taken to have one mean free path λ, which isn't calculated. Correlations that make electrons heavier are left out."], "values": {"plasma_frequency_eV": 1.39, "rms_fermi_velocity_1e5_m_per_s": 1.94, "resistivity_times_mean_free_path_1e-16_ohm_m2": 53.3, "lowest_plasma_frequency_eV": 0.76, "highest_plasma_frequency_eV": 2.16, "resistivity_times_mean_free_path_along_best_axis_1e-16_ohm_m2": 23.8, "resistivity_times_mean_free_path_along_worst_axis_1e-16_ohm_m2": 140}, "structure": {"cell": {"a": 10.145, "c": 3.387}, "sites": [["Ni", "2c", "1/3", "2/3", 0], ["Ta", "3f", 0.4538, 0, 0], ["Ta", "6k", 0.199, 0.737, 0.5], ["S", "3f", 0.7037, 0, 0], ["S", "3g", 0.2712, 0, 0.5]], "relaxed_in": "r²SCAN", "starting_structure": "a calculated one from the Materials Project"}, "ground_state": {"method": "r²SCAN", "program": "dft", "energy_above_hull_meV_per_atom": 0, "magnetic_order": "none"}, "notes_on_the_results": {"notes": ["The plasma frequency is 0.76 eV in the ab plane and 2.16 along c, with a root mean square of 1.39. On their own k-mesh, these sums have 0.35 states per eV and atom at the Fermi level.", "The resistivity times λ is 140 × 10⁻¹⁶ Ω m² in the ab plane and 23.8 along c, with a harmonic mean of 53.3."]}, "run_times": {"this_property": ["r²SCAN single point with band energies, 7 runs (17 atoms, 192 k-points): from 19 s (bands at 40 k-points) to 59 s (bands at 420 k-points) on 16 vCPUs (AMD EPYC), summing to 4.7 min.", "BoltzTraP2, band interpolation and Boltzmann transport, 4 runs (17 atoms, 10 bands): from 2 s (40 irreducible k-points) to 6 s (420 irreducible k-points) on 4 vCPUs (AMD EPYC), summing to 15 s.", "Together these used 76 vCPU-minutes."]}}